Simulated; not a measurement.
{"material": "amorphous SiO₂/largely crystalline HfO₂ with an oxide layer of 75% Be and 25% Th", "family": "dipole layers between amorphous silica and largely crystalline hafnia", "design": {"dopant": "Be", "codopant": "Th", "share": 25}, "added_cations_1e14_per_cm2": {"Be": 5.44, "Th": 1.81}, "method": "Learned potentials made this structure. NEP89 quenched the two films, and PET-MAD relaxed them, and then, with every mass set to 25 u, melted the middle of the stack at 5000 K, held it at 3200 K for 4.5 ps, cooled it to 1400 K in 9 ps and then to 100 K, and relaxed it. r²SCAN at 500 eV (PAW, Γ point, dipole correction) then relaxed it for up to 12 steps, towards 0.12 eV/Å. Atoms tagged 0 stayed where the potentials put them, and those tagged 2 moved as one body. The undoped stacks' and crystalline oxides' values were calculated beforehand in the DFT code, with the same PAW files. A threshold shift is the vacuum step of a blank, which is the same stack with a layer of HfO₂, less this stack's.", "check_against_measurements": "This method missed its check: for six elements, differences between mean shifts were 0.32 V off, where 0.25 was allowed and predicting no change gives 0.44. That supports a large change's direction, and not its size. The other quantities are unchecked. No measured shift was compared for Be. No measured shift was compared for Th.", "limits": "There is no silicon channel, gate metal or fixed charge, and the layer was put at the interface by hand. The potentials have no explicit long-range electrostatics. PET-MAD's energies favour large dipoles more than r²SCAN's do, so it probably exaggerates differences between layers. The slab's free faces can set its gap. The melt's height is fixed by an assumed volume for each oxide, which the added thickness mostly repeats.", "note": "This is one small glass. Its step scatters from glass to glass by 0.6 to 1.2 V, depending on the layer, so only the mean of many is a prediction. A state's shares are as the DFT code divides it among the atoms, and another division would give other shares.", "zero_of_the_shifts": "The blank only adds HfO₂ to HfO₂, which should shift nothing, yet its vacuum step lies 0.26 ± 0.05 V from that of the stack with no layer, for an unknown cause. So the zero of these shifts is unsure by about that much, and those from the blank were mostly more negative than the measured ones. This layer's mean shift is negative from the blank and positive from the stack with no layer, so the calculation doesn't show which way it moves a threshold.", "threshold_shift_of_all_cells_V": {"mean": -0.109, "standard_error": 0.065, "cells": 127, "mean_from_the_stack_with_no_layer": 0.157}, "r2SCAN": {"vacuum_step_hafnia_less_silica_eV": -2.126, "slab_gap_eV": 3.138, "highest_filled_state_shares": {"O": 0.92, "Si": 0.01, "Hf": 0.01, "Th": 0.0, "Be": 0.07}, "lowest_empty_state_shares": {"O": 0.41, "Si": 0.0, "Hf": 0.59, "Th": 0.0, "Be": 0.0}, "threshold_shift_V": 0.451, "largest_force_left_eV_per_angstrom": 0.072, "dopants": {"Be": {"effective_coordination_number": 2.81, "oxygen_bond_angstrom": 1.55, "share_of_its_oxygens_on_Si": 0.53, "share_of_its_oxygens_on_Hf": 0.53}, "Th": {"effective_coordination_number": 4.85, "oxygen_bond_angstrom": 2.29, "share_of_its_oxygens_on_Si": 0.8, "share_of_its_oxygens_on_Hf": 0.2}}, "Si_O_Si_bridges": 40, "oxygens_on_one_Si": 16, "O_O_bonds": 0}, "structure_from_the_learned_potentials": {"cell_angstrom": [10.5, 10.5, 28.0], "elements": "O O O Si O O O Si Si Si O O O O Si O O O O O O O O O O Si Si O O O Si Si O Si O O Si O O O Si Si Si O Si O O Si O O O O O O O O Si O Si O O Si Si O Si O Si Si O Si O O O Hf O O Hf O O Hf O O O Hf O O Hf Hf Hf O O Hf Hf O O O Hf Hf O O O O O O O Hf O Hf Hf Hf O O O O O O O Hf O O Hf O O Hf O Hf O O O Hf Hf O Hf O O O O O O O O Hf Hf O O O O Th Be O O Th O Be O Be O O Be O Be Be", "tags": "100111011010110110000010100110101110001000001010011100100010110000110111221221111112122221112211212222122111121212221111221121111111212112222121111111111111111111", "positions_angstrom": [[2.91, 8.321, 11.782], [8.244, 7.063, 5.043], [1.873, 1.411, 6.862], [7.942, 4.153, 12.751], [9.533, 4.139, 12.928], [2.26, 6.392, 10.078], [1.326, 9.439, 7.131], [7.416, 6.598, 10.753], [9.618, 2.448, 9.482], [7.905, 9.722, 8.338], [4.897, 4.126, 15.512], [9.821, 8.393, 6.321], [7.449, 5.247, 11.659], [0.022, 1.391, 12.986], [4.308, 3.884, 6.251], [2.376, 3.201, 12.658], [5.247, 6.428, 14.721], [9.495, 9.501, 8.668], [7.973, 9.884, 5.127], [5.726, 4.216, 5.528], [7.394, 2.097, 5.395], [3.8, 10.243, 7.356], [10.169, 9.843, 11.435], [7.485, 3.846, 7.444], [7.603, 6.047, 9.22], [7.238, 3.66, 5.831], [0.405, 1.994, 6.611], [8.33, 1.621, 9.964], [5.78, 3.067, 9.878], [1.698, 5.361, 7.598], [5.408, 0.296, 14.074], [2.68, 9.256, 7.979], [3.489, 4.039, 10.43], [3.079, 9.728, 10.994], [7.517, 2.578, 12.554], [7.784, 0.582, 7.457], [1.443, 4.853, 6.067], [3.001, 4.612, 5.557], [3.63, 2.704, 18.252], [8.394, 4.509, 5.053], [8.338, 4.94, 8.302], [3.43, 1.327, 7.251], [1.965, 6.646, 8.537], [0.536, 7.417, 8.594], [9.758, 8.38, 12.108], [4.382, 4.26, 7.855], [9.262, 4.052, 9.363], [0.031, 8.687, 7.724], [7.431, 8.528, 7.299], [2.392, 9.627, 9.523], [4.328, 1.208, 13.303], [9.295, 10.283, 15.917], [0.649, 3.451, 5.974], [0.347, 5.81, 5.264], [6.908, 9.756, 9.62], [4.195, 2.248, 6.164], [9.213, 5.822, 5.579], [9.158, 5.789, 7.206], [3.308, 4.361, 12.01], [9.852, 1.128, 5.731], [2.562, 5.738, 12.43], [0.53, 0.738, 11.589], [8.248, 0.815, 5.903], [3.086, 7.684, 7.918], [8.273, 8.459, 5.884], [10.147, 2.132, 8.007], [2.019, 6.989, 11.57], [4.359, 3.368, 9.222], [3.798, 1.894, 8.724], [5.48, 4.892, 14.159], [0.52, 7.357, 11.998], [6.048, 7.444, 10.81], [9.204, 0.939, 20.682], [5.28, 9.776, 21.382], [9.402, 7.821, 16.538], [4.006, 2.633, 22.58], [5.479, 6.096, 21.07], [7.074, 9.332, 17.512], [9.441, 9.671, 18.538], [2.467, 4.272, 18.936], [3.869, 5.591, 18.145], [4.003, 9.671, 18.541], [9.9, 2.424, 15.304], [2.9, 7.659, 22.326], [9.393, 8.772, 13.653], [1.112, 4.309, 20.887], [5.373, 2.563, 21.04], [7.834, 0.896, 22.218], [0.442, 6.305, 20.87], [7.21, 8.214, 14.93], [8.658, 2.059, 18.237], [2.523, 0.698, 18.569], [2.66, 4.312, 22.189], [3.461, 9.614, 22.775], [8.973, 3.804, 20.347], [7.266, 6.542, 20.029], [0.041, 2.507, 21.147], [5.112, 2.474, 16.876], [6.079, 8.045, 21.871], [6.928, 5.884, 22.567], [3.866, 4.216, 20.544], [6.394, 4.282, 20.663], [6.051, 1.078, 15.399], [8.794, 9.417, 22.18], [1.205, 8.254, 21.417], [0.117, 5.992, 16.755], [3.66, 0.78, 16.584], [5.211, 9.746, 16.889], [8.031, 4.601, 18.554], [8.055, 7.518, 21.741], [4.738, 4.418, 12.804], [9.202, 2.566, 22.699], [1.228, 1.048, 17.025], [1.529, 2.642, 22.752], [1.63, 6.068, 22.631], [1.184, 0.65, 21.211], [1.096, 4.275, 17.517], [8.188, 7.79, 18.574], [1.573, 9.492, 19.089], [0.6, 5.1, 15.034], [10.291, 9.746, 20.618], [3.933, 7.686, 20.668], [7.116, 6.319, 17.562], [7.658, 0.35, 18.807], [6.217, 10.453, 22.957], [5.33, 5.853, 16.849], [7.277, 9.143, 19.987], [4.611, 7.778, 17.083], [6.659, 0.065, 13.038], [2.9, 7.792, 18.479], [10.315, 2.598, 17.293], [4.913, 9.354, 14.741], [7.966, 4.21, 22.065], [1.621, 7.263, 17.099], [6.497, 0.835, 20.653], [1.95, 6.265, 19.554], [9.543, 7.829, 20.318], [6.727, 2.649, 22.548], [9.358, 5.942, 22.077], [3.883, 0.837, 20.704], [4.085, 5.924, 22.589], [0.572, 3.447, 13.986], [2.759, 1.032, 22.35], [2.13, 2.065, 14.728], [7.064, 4.59, 14.083], [1.132, 2.306, 19.259], [2.144, 0.374, 11.717], [8.678, 0.728, 14.179], [5.818, 8.86, 10.378], [5.937, 1.065, 18.025], [9.576, 6.083, 18.678], [6.446, 1.319, 10.967], [8.595, 7.629, 11.263], [5.814, 7.96, 14.625], [9.124, 4.319, 16.983], [2.298, 1.215, 15.931], [6.204, 3.94, 17.755], [4.684, 9.944, 10.826], [8.675, 8.272, 15.066], [0.323, 1.889, 10.456], [2.994, 1.959, 13.47], [9.713, 9.333, 16.996]]}, "structure_after_r2SCAN": {"cell_angstrom": [10.5, 10.5, 28.0], "elements": "O O O Si O O O Si Si Si O O O O Si O O O O O O O O O O Si Si O O O Si Si O Si O O Si O O O Si Si Si O Si O O Si O O O O O O O O Si O Si O O Si Si O Si O Si Si O Si O O O Hf O O Hf O O Hf O O O Hf O O Hf Hf Hf O O Hf Hf O O O Hf Hf O O O O O O O Hf O Hf Hf Hf O O O O O O O Hf O O Hf O O Hf O Hf O O O Hf Hf O Hf O O O O O O O O Hf Hf O O O O Th Be O O Th O Be O Be O O Be O Be Be", "tags": "100111011010110110000010100110101110001000001010011100100010110000110111221221111112122221112211212222122111121212221111221121111111212112222121111111111111111111", "positions_angstrom": [[2.986, 8.306, 11.765], [8.244, 7.063, 5.043], [1.873, 1.411, 6.862], [8.099, 4.125, 12.733], [9.687, 4.09, 12.925], [2.283, 6.371, 10.07], [1.326, 9.439, 7.131], [7.516, 6.606, 10.772], [9.662, 2.453, 9.486], [7.905, 9.722, 8.338], [5.034, 3.998, 15.431], [9.821, 8.393, 6.321], [7.617, 5.259, 11.68], [0.163, 1.379, 12.934], [4.308, 3.884, 6.251], [2.543, 3.16, 12.654], [5.351, 6.321, 14.64], [9.495, 9.501, 8.668], [7.973, 9.884, 5.127], [5.726, 4.216, 5.528], [7.394, 2.097, 5.395], [3.8, 10.243, 7.356], [10.318, 9.824, 11.405], [7.485, 3.846, 7.444], [7.625, 6.052, 9.234], [7.238, 3.66, 5.831], [0.405, 1.994, 6.611], [8.414, 1.58, 9.982], [5.826, 3.064, 9.843], [1.698, 5.361, 7.598], [5.564, 0.193, 13.991], [2.68, 9.256, 7.979], [3.535, 4.037, 10.405], [3.157, 9.708, 10.975], [7.642, 2.567, 12.508], [7.784, 0.582, 7.457], [1.443, 4.853, 6.067], [3.001, 4.612, 5.557], [3.781, 2.542, 18.16], [8.394, 4.509, 5.053], [8.338, 4.94, 8.302], [3.43, 1.327, 7.251], [1.965, 6.646, 8.537], [0.536, 7.417, 8.594], [9.884, 8.367, 12.072], [4.382, 4.26, 7.855], [9.271, 4.049, 9.363], [0.031, 8.687, 7.724], [7.431, 8.528, 7.299], [2.426, 9.623, 9.528], [4.506, 1.152, 13.236], [9.347, 10.232, 15.923], [0.649, 3.451, 5.974], [0.347, 5.81, 5.264], [6.944, 9.743, 9.636], [4.195, 2.248, 6.164], [9.213, 5.822, 5.579], [9.158, 5.789, 7.206], [3.431, 4.341, 11.986], [9.852, 1.128, 5.731], [2.71, 5.723, 12.42], [0.654, 0.737, 11.533], [8.248, 0.815, 5.903], [3.086, 7.684, 7.918], [8.273, 8.459, 5.884], [10.147, 2.132, 8.007], [2.116, 6.96, 11.567], [4.397, 3.356, 9.203], [3.798, 1.894, 8.724], [5.615, 4.794, 14.096], [0.62, 7.313, 12.019], [6.15, 7.448, 10.894], [9.34, 0.765, 20.58], [5.417, 9.601, 21.281], [9.575, 7.716, 16.427], [4.143, 2.459, 22.478], [5.616, 5.922, 20.968], [7.225, 9.164, 17.442], [9.608, 9.508, 18.463], [2.633, 4.132, 18.831], [4.076, 5.459, 18.111], [4.208, 9.515, 18.491], [10.113, 2.315, 15.255], [3.036, 7.484, 22.224], [9.513, 8.761, 13.617], [1.248, 4.135, 20.785], [5.51, 2.389, 20.938], [7.97, 0.722, 22.116], [0.579, 6.131, 20.768], [7.339, 8.037, 14.858], [8.819, 1.907, 18.162], [2.696, 0.512, 18.484], [2.796, 4.138, 22.087], [3.597, 9.439, 22.673], [9.114, 3.638, 20.255], [7.404, 6.368, 19.927], [0.178, 2.333, 21.045], [5.261, 2.326, 16.791], [6.216, 7.87, 21.77], [7.065, 5.709, 22.465], [4.003, 4.042, 20.442], [6.531, 4.107, 20.561], [6.196, 0.949, 15.33], [8.93, 9.243, 22.078], [1.342, 8.079, 21.315], [0.282, 5.874, 16.665], [3.816, 0.589, 16.513], [5.377, 9.591, 16.799], [8.184, 4.434, 18.443], [8.191, 7.344, 21.639], [4.892, 4.345, 12.724], [9.339, 2.392, 22.598], [1.39, 0.867, 16.943], [1.665, 2.468, 22.65], [1.767, 5.893, 22.529], [1.32, 0.476, 21.11], [1.269, 4.126, 17.417], [8.339, 7.626, 18.49], [1.749, 9.315, 18.993], [0.799, 5.028, 14.957], [10.428, 9.572, 20.516], [4.07, 7.512, 20.566], [7.289, 6.158, 17.456], [7.816, 0.195, 18.71], [6.354, 10.279, 22.856], [5.494, 5.723, 16.763], [7.442, 8.972, 19.904], [4.765, 7.634, 16.991], [6.827, -0.0, 12.967], [3.081, 7.632, 18.401], [10.502, 2.437, 17.241], [5.071, 9.242, 14.624], [8.102, 4.035, 21.963], [1.807, 7.096, 17.03], [6.633, 0.66, 20.551], [2.106, 6.098, 19.474], [9.684, 7.66, 20.229], [6.864, 2.474, 22.446], [9.495, 5.768, 21.975], [4.02, 0.662, 20.602], [4.221, 5.75, 22.487], [0.747, 3.365, 13.935], [2.896, 0.858, 22.249], [2.326, 1.97, 14.707], [7.209, 4.528, 14.07], [1.275, 2.138, 19.166], [2.266, 0.392, 11.689], [8.838, 0.672, 14.135], [5.899, 8.852, 10.429], [6.107, 0.923, 17.932], [9.738, 5.932, 18.587], [6.508, 1.325, 10.953], [8.711, 7.648, 11.223], [5.946, 7.833, 14.504], [9.305, 4.158, 16.906], [2.465, 1.057, 15.866], [6.363, 3.781, 17.658], [4.754, 9.92, 10.821], [8.794, 8.171, 14.989], [0.412, 1.901, 10.422], [3.175, 1.907, 13.444], [9.844, 9.22, 16.911]]}, "run_times": ["melt and quench of 2 cells with the learned potential PET-MAD, 64 runs (162 atoms): 2,350 to 7,315 s each on 4 vCPUs (AMD EPYC, Intel Xeon).", "r²SCAN relaxation, 128 runs (162 atoms): 141 to 1,270 s each on 16 vCPUs (AMD EPYC, Intel Xeon).", "HSE06 single point, 4 runs (162 atoms): 645 to 1,052 s each on 16 vCPUs (AMD EPYC, Intel Xeon)."]}